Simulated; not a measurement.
{"formula": "BaPdO2", "space_group": "Cmcm", "property": "band gap", "method": {"name": "HSE06, without phonons or spin–orbit coupling, but for the values that name the coupling", "program": "dft", "known_error": "We have no test on such crystals, and in our tests on nine compounds of Pd, Pt or Ir without moments, none an oxide, fluoride or chloride, HSE06 missed the measured gap by 0.3 eV on average, either way."}, "notes": ["HSE06's band edges were sought on its k-mesh, at points where the ground state's bands lie at or near their edges, and where its own levels pointed to a narrower gap. So a place that symmetry doesn't fix is usually taken from those bands, and is only rough.", "Coordinates of k are in the reciprocal axes of the conventional cell."], "caution": "The crystal's structure or ground state is in some doubt; see the notes after the results.", "values": {"band_gap_eV": 2.41, "gap_type": "indirect", "valence_top_at": "Γ", "conduction_bottom_at": "near k = (0.5, 0.5, 0.33)", "least_direct_gap_eV": 2.61, "least_direct_gap_at": "Γ", "band_gap_with_spin_orbit_eV": 2.42}, "structure": {"cell": {"a": 5.855, "b": 9.1, "c": 5.294}, "sites": [["Ba", "4c", 0, 0.3467, 0.25], ["Pd", "4a", 0, 0, 0], ["O", "8g", 0.2305, 0.0857, 0.25]], "relaxed_in": "r²SCAN", "starting_structure": "a calculated one from the Alexandria database"}, "ground_state": {"method": "r²SCAN", "program": "dft", "energy_above_hull_meV_per_atom": 31, "band_gap_eV": 1.03, "magnetic_order": "none"}, "notes_on_the_results": {"notes": ["The gap with spin–orbit coupling is HSE06's, plus the 0.01 eV that the coupling adds to the gap in r²SCAN on this structure.", "The remaining notes are on the crystal's structure and ground state.", "The crystal lies 31 meV per atom above another structure of this formula, one from our own calculations in space group Pnma."]}, "run_times": {"this_property": ["HSE06 single point with band energies (8 atoms, 5×5×5 k-mesh, bands at 6 k-points): 15 s on 16 vCPUs (AMD EPYC).", "r²SCAN+SOC single point with band energies (8 atoms, 72 k-points, with a search for the band edges over many further k-points): 10 s on 16 vCPUs (AMD EPYC).", "Together these used 6.7 vCPU-minutes.", "Of these, the runs added for a study of the band edges with spin–orbit coupling (methods run: r²SCAN+SOC) used 2.7 vCPU-minutes.", "A calculation may also rest on runs that weren't added for it."]}}